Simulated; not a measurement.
{"formula": "Y2PdPt3Ga4", "space_group": "P-4m2", "property": "Bader charges", "method": {"name": "r²SCAN, with Bader's analysis of the density", "program": "our DFT code", "known_error": "In our tests on over 100 crystals, our DFT code's and VASP's mean charges of an element differed by 0.01 e in the median, and by about 0.3 e at most, in perchlorates, where our DFT code's match a calculation with all the electrons."}, "notes": ["Sites are numbered by element in the order of the structure's list, and are given only where an element's atoms differ by 0.05 e or more.", "A Bader charge is not an oxidation state: in a salt it's usually smaller, and in an alloy it also counts how the atoms share the space.", "Our own script averages the atoms' charges, and gives any maximum of the density on a bond between two like atoms of a non-metal or metalloid to those atoms.", "Electrons between the atoms, as in an electride, count as an atom's unless the density has a maximum there.", "The values leave out spin–orbit coupling."], "structure": {"cell": {"a": 4.137, "c": 10.693}, "sites": [["Y", "2g", 0, 0.5, 0.2582], ["Pd", "1a", 0, 0, 0], ["Pt", "1b", 0.5, 0.5, 0], ["Pt", "2g", 0, 0.5, 0.6389], ["Ga", "1c", 0.5, 0.5, 0.5], ["Ga", "1d", 0, 0, 0.5], ["Ga", "2g", 0, 0.5, 0.867]], "relaxed_in": "r²SCAN", "starting_structure": "a calculated one from the Alexandria database"}, "values": {"mean_charges_e": {"Y": 1.85, "Pd": -0.6, "Pt": -1.54, "Ga": 0.38}, "charges_of_unlike_sites_e": {"Pt1": -1.13, "Pt2": -1.75, "Ga1": 0.43, "Ga2": 0.43, "Ga3": 0.34}, "mean_basin_volumes_Å3": {"Y": 15.6, "Pd": 19.6, "Pt": 25.1, "Ga": 14.2}}, "ground_state": {"method": "r²SCAN", "program": "our DFT code", "energy_above_hull_meV_per_atom": 12, "magnetic_order": "none"}, "run_times": {"this_property": ["Our DFT code, r²SCAN single point with Bader charges (10 atoms, 486 k-points): 44 s on 4 vCPUs (AMD EPYC)."]}}